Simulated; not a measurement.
{"formula": "ScVZn4", "space_group": "F-43m", "property": "magnetic ground state among collinear orders", "method": {"name": "r²SCAN", "program": "dft", "known_error": "On metals of V to Ni other than oxides and halides in our tests, it told rightly whether a magnet has a net moment or is an antiferromagnet in 82 of 96, made strong magnets' net moments 14% too large on average, and gave moments to 13 of 22 that have no magnetic order. Its competing phases and elements may have used any of our builds. Put on one zero, their energies agreed within 0.13 meV per atom in nine of ten, but about one magnetic run in fifty ended in another state."}, "notes": ["The moments are spins alone, and a site's is that within a sphere whose radius is about 0.4 of its atom's shortest bond.", "Moments that are too large can reverse the polarisation's sign, as they do in iron.", "In our tests r²SCAN made most magnetic metals' net moments too large, a few by over half. A weak moment can be several times too large, and even a large one may not be real."], "caution": "Some of these results are doubtful; see the notes after them.", "structure": {"cell": {"a": 7.162}, "sites": [["Sc", "4a", 0, 0, 0], ["V", "4c", 0.25, 0.25, 0.25], ["Zn", "16e", 0.6246, 0.6246, 0.6246]], "relaxed_in": "r²SCAN", "starting_structure": "a calculated one from the Alexandria database"}, "values": {"magnetic_order": "ferromagnetic", "kind_of_order_is_decided_in_this_method": true, "net_moment_μB_per_formula_unit": 3.24, "magnetisation_T": 0.41, "site_moments_μB": {"Sc": 0.17, "V": 2.61}, "spin_polarisation_at_fermi_level_percent": -20, "list_of_orders": [{"order": "parallel spins", "energy_meV_per_magnetic_atom": 0}, {"order": "spins opposed in 1/4 of the V–V pairs at 5.06 Å and half at 7.16 Å", "energy_meV_per_magnetic_atom": 38}, {"order": "spins opposed in half of the V–V pairs at 5.06 Å and all at 7.16 Å", "energy_meV_per_magnetic_atom": 86}, {"order": "spins opposed in 2/3 of the V–V pairs at 5.06 Å and 1/3 at 7.16 Å", "energy_meV_per_magnetic_atom": 92}]}, "ground_state": {"method": "r²SCAN", "program": "dft", "energy_above_hull_meV_per_atom": 0}, "notes_on_the_results": {"notes": ["By their coarse meshes of k-points, the list's energies can be several meV off.", "The polarisation is averaged over about 0.1 eV, and is negative since it favours the minority spin.", "This is the lowest state found from six collinear starts. The list's distances and energies, per V, are from rougher runs with fewer k-points, on the structure relaxed from parallel spins. With the two compared states relaxed and with the full k-points, the best other state of short period (spins opposed in half of the pairs at 5.06 Å and all at 7.16 Å) lies 88 meV per V higher. An order that turns over less often, as with two layers up and two down, or unevenly, as with one spin in four, lies closer to parallel spins, at +35 meV per V with the full k-points, but isn't counted as the best other state. The list leaves out further states, from +93 up."]}}